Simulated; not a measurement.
{"series": "added X (4.3 per nm², or 1/3 for each (1×1) cell of the unreconstructed face), on bare Nb(110)", "what_changes": "the halogen X", "about": "These values are gathered from the members' own records, and the series may have further members that aren't given here. A pair of members is compared in the methods that have both. The methods disagree on it if two put it in opposite orders, each by more than any stated margin, and it's otherwise too close to tell if one is within that margin. Signs are counted likewise. A percentage is null where the mean size is within the margin. Agreement between methods doesn't show that they're right.", "quantities": [{"quantity": "the mean energy of 1/2 X₂(g) → X(surface), in eV", "methods_and_checks": ["r²SCAN+rVV10, on the lowest structures that a search on learned potentials and DFT's relaxations found. A mean or a change counts from the starting surface. RPBE and rev-vdW-DF2 are single points on the r²SCAN+rVV10 structures and lattice, and of those only rev-vdW-DF2 has dispersion. The cell keeps the untreated lattice, so a modified layer can be strained. Energies have no zero-point, thermal or spin–orbit terms, and none is a barrier. Against measurements, r²SCAN+rVV10 overbound atoms on metals by a mean 12% of their bonds (28% for halogens), where RPBE erred by 5%, and its shifts of levels were off by 38%. Both missed our marks."], "members": [{"member": "F", "note": "The added atoms lie on the surface, and break none of its back bonds.", "r²SCAN+rVV10": -5.14, "RPBE": -4.38, "rev-vdW-DF2": -4.76}, {"member": "Br", "note": "The added atoms lie on the surface, and break none of its back bonds.", "r²SCAN+rVV10": -3.5, "RPBE": -2.67, "rev-vdW-DF2": -3.16}, {"member": "I", "note": "The added atoms lie on the surface, and break none of its back bonds.", "r²SCAN+rVV10": -3.2, "RPBE": -2.35, "rev-vdW-DF2": -2.87}], "agreement": {"margin": 0.03, "all methods": {"on_each_member's_sign": {"agree": 3, "disagree": 0}, "on_each_pair's_order": {"agree": 3, "disagree": 0}}, "RPBE against r²SCAN+rVV10": {"on_each_member's_sign": {"agree": 3, "disagree": 0}, "on_each_pair's_order": {"agree": 3, "disagree": 0}, "mean_difference": 0.813, "mean_absolute_difference_as_percent_of_the_mean_size": 20.6, "mean_absolute_difference_in_changes_between_members_as_percent_of_their_mean_size": 4.6}, "rev-vdW-DF2 against r²SCAN+rVV10": {"on_each_member's_sign": {"agree": 3, "disagree": 0}, "on_each_pair's_order": {"agree": 3, "disagree": 0}, "mean_difference": 0.35, "mean_absolute_difference_as_percent_of_the_mean_size": 8.9, "mean_absolute_difference_in_changes_between_members_as_percent_of_their_mean_size": 2.6}}}, {"quantity": "the change of the work function, in eV", "methods_and_checks": ["r²SCAN+rVV10, on the lowest structures that a search on learned potentials and DFT's relaxations found. A mean or a change counts from the starting surface. RPBE and rev-vdW-DF2 are single points on the r²SCAN+rVV10 structures and lattice, and of those only rev-vdW-DF2 has dispersion. The cell keeps the untreated lattice, so a modified layer can be strained. Energies have no zero-point, thermal or spin–orbit terms, and none is a barrier. Against measurements, r²SCAN+rVV10 overbound atoms on metals by a mean 12% of their bonds (28% for halogens), where RPBE erred by 5%, and its shifts of levels were off by 38%. Both missed our marks."], "members": [{"member": "F", "r²SCAN+rVV10": -0.21, "RPBE": -0.17, "rev-vdW-DF2": -0.12}, {"member": "Br", "r²SCAN+rVV10": -0.52, "RPBE": -0.42, "rev-vdW-DF2": -0.43}, {"member": "I", "r²SCAN+rVV10": -0.89, "RPBE": -0.77, "rev-vdW-DF2": -0.81}], "agreement": {"margin": 0.03, "all methods": {"on_each_member's_sign": {"agree": 3, "disagree": 0}, "on_each_pair's_order": {"agree": 3, "disagree": 0}}, "RPBE against r²SCAN+rVV10": {"on_each_member's_sign": {"agree": 3, "disagree": 0}, "on_each_pair's_order": {"agree": 3, "disagree": 0}, "mean_difference": 0.0867, "mean_absolute_difference_as_percent_of_the_mean_size": 16.0, "mean_absolute_difference_in_changes_between_members_as_percent_of_their_mean_size": 11.8}, "rev-vdW-DF2 against r²SCAN+rVV10": {"on_each_member's_sign": {"agree": 3, "disagree": 0}, "on_each_pair's_order": {"agree": 3, "disagree": 0}, "mean_difference": 0.0867, "mean_absolute_difference_as_percent_of_the_mean_size": 16.0, "mean_absolute_difference_in_changes_between_members_as_percent_of_their_mean_size": 1.5}}}, {"quantity": "the energy to take off Nb(g), in eV", "methods_and_checks": ["r²SCAN+rVV10. Each value is one local removal from the lowest structure that a search found, with ligands from within 5 Å. What stays behind was only relaxed, so a value is an upper bound, and can jump by several eV between members with the atom that was within reach and how well its hole heals. All the methods share those structures, so their agreement doesn't make such a jump a trend in etching. None has been checked against a measurement. RPBE and rev-vdW-DF2 are single points on the r²SCAN+rVV10 structures and lattice, and of those only rev-vdW-DF2 has dispersion. The cell keeps the untreated lattice, so a modified layer can be strained. Energies have no zero-point, thermal or spin–orbit terms, and none is a barrier."], "members": [{"member": "F", "note": "Bonds cut: 6 Nb–Nb and 1 Nb–F.", "r²SCAN+rVV10": 7.82, "RPBE": 7.12, "rev-vdW-DF2": 8.31}, {"member": "Br", "note": "Bonds cut: 6 Nb–Nb and 1 Nb–Br.", "r²SCAN+rVV10": 8.04, "RPBE": 7.45, "rev-vdW-DF2": 8.56}, {"member": "I", "note": "Bonds cut: 6 Nb–Nb and 1 Nb–I.", "r²SCAN+rVV10": 8.01, "RPBE": 7.49, "rev-vdW-DF2": 8.54}], "agreement": {"margin": 0.03, "all methods": {"on_each_member's_sign": {"agree": 3, "disagree": 0}, "on_each_pair's_order": {"agree": 2, "disagree": 0, "too_close_to_tell": 1}}, "RPBE against r²SCAN+rVV10": {"on_each_member's_sign": {"agree": 3, "disagree": 0}, "on_each_pair's_order": {"agree": 2, "disagree": 0, "too_close_to_tell": 1}, "mean_difference": -0.603, "mean_absolute_difference_as_percent_of_the_mean_size": 7.6, "mean_absolute_difference_in_changes_between_members_as_percent_of_their_mean_size": 81.8}, "rev-vdW-DF2 against r²SCAN+rVV10": {"on_each_member's_sign": {"agree": 3, "disagree": 0}, "on_each_pair's_order": {"agree": 2, "disagree": 0, "too_close_to_tell": 1}, "mean_difference": 0.513, "mean_absolute_difference_as_percent_of_the_mean_size": 6.5, "mean_absolute_difference_in_changes_between_members_as_percent_of_their_mean_size": 18.2}}}, {"quantity": "the energy to take off NbX₃(g), in eV", "methods_and_checks": ["r²SCAN+rVV10. Each value is one local removal from the lowest structure that a search found, with ligands from within 5 Å. What stays behind was only relaxed, so a value is an upper bound, and can jump by several eV between members with the atom that was within reach and how well its hole heals. All the methods share those structures, so their agreement doesn't make such a jump a trend in etching. None has been checked against a measurement. RPBE and rev-vdW-DF2 are single points on the r²SCAN+rVV10 structures and lattice, and of those only rev-vdW-DF2 has dispersion. The cell keeps the untreated lattice, so a modified layer can be strained. Energies have no zero-point, thermal or spin–orbit terms, and none is a barrier."], "members": [{"member": "F", "note": "Bonds cut: 6 Nb–Nb and 8 Nb–F. It had 1 of its 3 ligands, and took 2 from other atoms. With the rest in its lowest known form it would be 7.45 eV in r²SCAN+rVV10.", "r²SCAN+rVV10": 7.62, "RPBE": 5.47, "rev-vdW-DF2": 7.06}, {"member": "Br", "note": "Bonds cut: 6 Nb–Nb and 9 Nb–Br. It had 1 of its 3 ligands, and took 2 from other atoms.", "r²SCAN+rVV10": 9.4, "RPBE": 6.94, "rev-vdW-DF2": 9.03}, {"member": "I", "note": "Bonds cut: 6 Nb–Nb and 5 Nb–I. It had 1 of its 3 ligands, and took 2 from other atoms. With the rest in its lowest known form it would be 10.12 eV in r²SCAN+rVV10.", "r²SCAN+rVV10": 10.26, "RPBE": 7.62, "rev-vdW-DF2": 9.82}], "agreement": {"margin": 0.03, "all methods": {"on_each_member's_sign": {"agree": 3, "disagree": 0}, "on_each_pair's_order": {"agree": 3, "disagree": 0}}, "RPBE against r²SCAN+rVV10": {"on_each_member's_sign": {"agree": 3, "disagree": 0}, "on_each_pair's_order": {"agree": 3, "disagree": 0}, "mean_difference": -2.42, "mean_absolute_difference_as_percent_of_the_mean_size": 26.6, "mean_absolute_difference_in_changes_between_members_as_percent_of_their_mean_size": 18.6}, "rev-vdW-DF2 against r²SCAN+rVV10": {"on_each_member's_sign": {"agree": 3, "disagree": 0}, "on_each_pair's_order": {"agree": 3, "disagree": 0}, "mean_difference": -0.457, "mean_absolute_difference_as_percent_of_the_mean_size": 5.0, "mean_absolute_difference_in_changes_between_members_as_percent_of_their_mean_size": 7.2}}}]}